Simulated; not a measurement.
{"material": "amorphous Si₀.₉Ti₀.₁O₁.₇₁N₀.₁₉ on 4H-SiC", "family": "amorphous insulators on GaN and silicon carbide", "design": {"channel": "4H-SiC", "host": "Si", "guest": "Ti", "share": 0.1, "nitrogen": 0.1}, "what": "band alignment of amorphous Si₀.₉Ti₀.₁O₁.₇₁N₀.₁₉ on 4H-SiC(0001)", "method": "The line-up is the mean of 10 stacks in r²SCAN, and the insulator's edges are the median of 6 vibrating cells in dielectric-dependent PBE0. All were quenched with the learned potential PET-MAD. The channel's edges are HSE06's, with spin–orbit coupling. The code is our DFT code, but for the channel's lattice and spin–orbit shift and the permittivity, which are VASP's. The interfaces are abrupt, with no interlayer. A stack has a gap if r²SCAN gives it over 0.3 eV at its one k-point. The others are averaged in, and the barriers are unsound if they are the majority. The optical permittivity is from r²SCAN in VASP.", "check_against_measurements": {"summary": "Barriers for holes were compared with 18 photoemission values from three groups, mostly of simple oxides on GaN. A change of insulator within one group's values was 0.63 eV off, against 1.03 eV for predicting no change, but among the metal oxides alone it was hardly better than predicting no change. Barriers for electrons failed the same check (1.6 eV off, no better than no change), and oxynitrides, the interface's own dipole and the other properties are unchecked.", "properties": {"barrier for holes": {"bar": "missed, with an error in a change of 0.63 eV, where 0.5 was allowed and predicting no change gives 1.03", "least_change_taken_as_resolved": "0.65 eV"}}, "failed": {"barrier for electrons": "an error in a change of 1.63 eV, against a bar of 0.50 and 1.60 for predicting no change"}}, "caveats": ["The hybrid's gaps of these glasses can miss those of real films by about 2 eV either way. Silica's is 9.9 eV against a measured 8.9 (Afanas'ev and Stesmans, 2000), and MgO's barriers on GaN are 2.3 eV for holes and 0.1 for electrons, against a measured 1.2 and 2.8 (Supardan and colleagues, 2019)."], "caution": "Some of these results are doubtful; see the notes after them.", "against_photoemission": "This very pair wasn't compared. In the check's SiO₂ on 4H-SiC, the insulator's conduction edge over the channel's valence edge is 0.13 eV above one group's measured value, and the barrier for holes is 0.88 eV above one group's measured value. Nitrogen moves the valence edge, and this design may miss by another amount.", "percent_of_stacks_with_a_gap": 80.0, "channel_gap_ev": 3.137, "values": {"electron_barrier_ev": 2.131, "hole_barrier_ev": 2.134, "insulator_gap_ev": 7.402, "density_g_cm3": 2.327, "optical_permittivity": 2.421}, "standard_errors_of_sampling": {"electron_barrier_ev": 0.241, "hole_barrier_ev": 0.246, "insulator_gap_ev": 0.235, "density_g_cm3": 0.036, "optical_permittivity": 0.031}, "definitions": "The barrier for holes is the channel's valence edge less the insulator's, and that for electrons is the insulator's conduction edge less the channel's. By our own rule, the glass's valence edge passes over one filled level for every 20 anions, which in oxides usually puts it 0.2 to 0.7 eV under the highest, and with nitrogen can put it further. Its conduction edge passes over up to as many empty levels that are spread over fewer than ten atoms.", "notes_on_the_results": {"known_limit": "Against 12 measured cases on GaN and SiC, ten of this method's conduction edges were within about 0.8 eV, as often high as low. MgO's was about 3 eV too low, and that of an oxide of Al and Ti 1.5 eV too high. So a change in the barrier for electrons between insulators was no better than predicting none. "}, "run_times": ["r²SCAN and HSE06 on the channel's crystal in our DFT code (8 atoms): 8 s on 16 vCPUs (Intel Xeon).", "melt, quench and vibrations of the glass with PET-MAD, 6 runs (116 atoms): 2,760 to 3,113 s each on 4 vCPUs (AMD EPYC).", "r²SCAN relaxation of the glass in our DFT code, 6 runs (116 atoms): 142 to 260 s each on 16 vCPUs (AMD EPYC).", "levels of the glass in our DFT code, once with HSE06 and twice with dielectric-dependent PBE0, 6 runs (116 atoms): 180 to 379 s each on 16 vCPUs (AMD EPYC, Intel Xeon).", "melt and quench of the insulator on the channel with PET-MAD, 10 runs (290 atoms): 681 to 2,404 s each on 16 vCPUs (AMD EPYC, Intel Xeon).", "r²SCAN relaxation of the stack in our DFT code, 10 runs (386 atoms): 150 to 489 s each on 16 vCPUs (AMD EPYC, Intel Xeon)."]}